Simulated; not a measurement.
{"formula": "InGeTe3", "space_group": "R-3", "property": "Seebeck coefficient against doping and temperature", "of": {"carriers": "electrons"}, "method": {"name": "Boltzmann equation at a constant relaxation time, on r²SCAN's bands with spin–orbit coupling and without rVV10", "program": "The DFT code and BoltzTraP2 26.3.1", "known_error": "In our tests on 18 doped crystals with gaps under 1 eV in r²SCAN, it missed 76 measured coefficients by 24 μV/K in the median, and nine in ten by under 100."}, "notes": ["BoltzTraP2 interpolated the bands from 371 k-points that symmetry leaves distinct, and misses further points near the edges by about 1 meV.", "Each mass is that of one parabolic band with as many electrons and the same conductivity or Seebeck coefficient. Those are of the electrons alone, and count the undoped crystal's own among them.", "The values without an axis are for grains of all orientations side by side.", "While one sign of carrier conducts, the coefficient depends on how the relaxation time changes with energy, and not on its length. The second set of values has scattering in proportion to the density of states, which in doped crystals missed measurements by more, nearly always falling short, and sometimes had the wrong sign.", "The highest power factor is sought among the dopings of 10¹⁷ to 10²¹ per cm³ that give the coefficient the carriers' own sign, and leave the Fermi level within 0.5 eV of the gap.", "Doping only moves the Fermi level in the static crystal's bands, which is crude at 10²¹ per cm³. Phonon drag and polarons are left out, and whether the crystal can be so doped or so heated isn't calculated.", "The remaining notes are on the crystal's structure and ground state.", "Without spin–orbit coupling, a narrow gap in r²SCAN+rVV10 of a compound of Sb, Te, Hg or Tl can be too wide as well as too narrow.", "With spin–orbit coupling a gap in r²SCAN+rVV10 is usually too narrow, so it needn't be nearer the real one than the gap without."], "caution": "Some of these results are doubtful; see the notes after them.", "structure": {"cell": {"a": 7.144, "c": 21.591}, "sites": [["In", "6c", 0, 0, 0.1664], ["Ge", "6c", 0, 0, 0.4442], ["Te", "18f", 0.0012, 0.348, 0.4119]], "relaxed_in": "r²SCAN+rVV10", "starting_structure": "a calculated one from the Open Quantum Materials Database"}, "values": {"net_doping_per_cm3": [1e+18, 1e+19, 1e+20, 1e+21], "seebeck_coefficient_microvolt_per_K": {"300 K": [-490, -301, -141, -31], "600 K": [-599, -406, -218, -65], "900 K": [-281, -441, -267, -96]}, "seebeck_coefficient_with_scattering_by_density_of_states_microvolt_per_K": {"300 K": [-361, -180, -72, 16], "600 K": [-495, -305, -134, 0], "900 K": [-192, -353, -187, -30]}, "seebeck_coefficient_by_axis_microvolt_per_K": {"a": {"300 K": [-491, -303, -143, -35], "600 K": [-603, -410, -223, -69], "900 K": [-248, -443, -272, -99]}, "c": {"300 K": [-486, -297, -135, -18], "600 K": [-590, -394, -205, -54], "900 K": [-394, -436, -254, -85]}}, "conductivity_over_relaxation_time_1e18_per_ohm_m_s": {"300 K": [0.085, 0.84, 7.9, 46], "600 K": [0.07, 0.69, 6.5, 40], "900 K": [0.15, 0.55, 5.0, 34]}, "conductivity_over_relaxation_time_by_axis_1e18_per_ohm_m_s": {"a": {"300 K": [0.091, 0.9, 8.5, 54], "600 K": [0.076, 0.75, 7.1, 46], "900 K": [0.18, 0.61, 5.6, 39]}, "c": {"300 K": [0.075, 0.74, 6.8, 30], "600 K": [0.057, 0.57, 5.2, 27], "900 K": [0.1, 0.42, 3.8, 23]}}, "undoped_seebeck_coefficient_microvolt_per_K": {"600 K": -124, "900 K": -144}, "undoped_seebeck_coefficient_with_scattering_by_density_of_states_microvolt_per_K": {"600 K": 21, "900 K": -70}, "undoped_seebeck_coefficient_by_axis_microvolt_per_K": {"a": {"600 K": -27, "900 K": -103}, "c": {"600 K": -548, "900 K": -299}}, "undoped_conductivity_over_relaxation_time_1e18_per_ohm_m_s": {"600 K": 0.0063, "900 K": 0.14}, "undoped_conductivity_over_relaxation_time_by_axis_1e18_per_ohm_m_s": {"a": {"600 K": 0.0077, "900 K": 0.16}, "c": {"600 K": 0.0035, "900 K": 0.085}}, "undoped_carriers_of_each_sign_per_cm3": {"600 K": 5.2e+16, "900 K": 1.6e+18}, "fermi_level_above_the_conduction_band_bottom_eV": {"300 K": [-0.06, 0.0, 0.08, 0.26], "600 K": [-0.21, -0.09, 0.04, 0.24], "900 K": [-0.33, -0.21, -0.03, 0.21]}, "conductivity_mass_in_electron_masses": {"300 K": [0.33, 0.33, 0.36, 0.61], "600 K": [0.41, 0.41, 0.43, 0.71], "900 K": [0.53, 0.54, 0.56, 0.83]}, "seebeck_mass_in_electron_masses": {"300 K": [0.97, 1.0, 1.2, 1.0], "600 K": [1.2, 1.2, 1.2, 1.1], "900 K": [1.2, 1.2, 1.2, 1.1]}, "highest_power_factor_over_relaxation_time_1e10_W_per_m_K2_s": {"300 K": 16, "600 K": 34, "900 K": 44}, "doping_at_that_power_factor_per_cm3": {"300 K": 1e+20, "600 K": 2e+20, "900 K": 3e+20}, "seebeck_coefficient_at_that_power_factor_microvolt_per_K": {"300 K": -132, "600 K": -163, "900 K": -176}, "gap_of_these_bands_eV": 0.74}, "ground_state": {"method": "r²SCAN+rVV10", "program": "dft", "energy_above_hull_meV_per_atom": 0, "magnetic_order": "none"}, "notes_on_the_results": {"notes": ["The undoped crystal's own electrons and holes change the coefficient by 10 μV/K or more up to 10¹⁹ per cm³ at 900 K, and the second set's often at heavier doping and lower temperature too. Those values hang on the gap, and on giving electrons and holes the same relaxation time. r²SCAN usually makes a gap too narrow. HSE06 gives these bands a gap of 0.95 eV.", "The bands have a gap of 0.74 eV, against a gap of 0.89 eV without spin–orbit coupling.", "Within 0.3 eV of their bottom, the conduction bands have minima at Γ (one valley), at the zone-boundary point k = (0, 0, 1.5) (one valley) and at a point near k = (0.62, −0.28, 0.4) (6 valleys, 0.05 eV higher). Here k is in the reciprocal axes of the conventional cell. Valleys with a barrier of under 15 meV between them count as one.", "The undoped values hang on the gap, and the coefficient above all on the assumption that electrons and holes have the same relaxation time. At 600 K the two sets disagree even in its sign, so the bands alone don't settle it. At 600 K they hold only for a perfect crystal, since a real one's defects can outnumber so few carriers. At 300 K the gap is too wide for the sums to give them."]}, "run_times": {"this_property": ["r²SCAN single point, 2 runs (10 atoms): 7 s (50 k-points) and 13 s (128 k-points) on 4 vCPUs (AMD EPYC).", "r²SCAN single point with band energies, 2 runs (10 atoms, 81 k-points): 7 s (bands at 60 k-points) and 8 s (bands at 88 k-points) on 16 vCPUs (AMD EPYC).", "r²SCAN single point with band energies, 4 runs (10 atoms, 81 k-points): from 10 s (bands at 7 k-points) to 23 s (bands at 19 k-points) on 4 vCPUs, summing to 56 s.", "r²SCAN+SOC single point with band energies, 4 runs (10 atoms, 4×4×4 k-mesh): from 12 s (bands at 26 k-points) to 72 s (bands at 204 k-points) on 16 vCPUs (AMD EPYC), summing to 2.5 min.", "BoltzTraP2, band interpolation and Boltzmann transport (10 atoms, 10 bands, 371 irreducible k-points): 13 s on 4 vCPUs (AMD EPYC).", "BoltzTraP2, band interpolation and search for valleys (10 atoms, 10 bands, 371 irreducible k-points): 10 s on 4 vCPUs (AMD EPYC).", "Together these used 51 vCPU-minutes."]}}